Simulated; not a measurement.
{"formula": "CrI3", "space_group": "C2/m", "property": "Bader charges", "method": {"name": "r²SCAN+U+rVV10 (U = 1 eV on Cr), with Bader's analysis of the density", "program": "our DFT code", "known_error": "In our tests on over 100 crystals, our DFT code's and VASP's mean charges of an element differed by 0.01 e in the median, and by about 0.3 e at most, in perchlorates, where our DFT code's match a calculation with all the electrons."}, "notes": ["A Bader charge is not an oxidation state: in a salt it's usually smaller, and in an alloy it also counts how the atoms share the space.", "Our own script averages the atoms' charges, and gives any maximum of the density on a bond between two like atoms of a non-metal or metalloid to those atoms.", "The values leave out spin–orbit coupling.", "The remaining notes are on the crystal's structure and ground state.", "In our tests on five chlorides and bromides, the gap in r²SCAN with a U was up to 1.5 eV too narrow.", "With spin–orbit coupling a gap in r²SCAN+U+rVV10 is usually too narrow, so it needn't be nearer the real one than the gap without.", "r²SCAN+U+rVV10 can choose the wrong magnetic order, or give one to a crystal that really has none."], "caution": "The crystal's structure or ground state is in some doubt; see the notes after the results.", "values": {"mean_charges_e": {"Cr": 1.24, "I": -0.41}, "mean_basin_volumes_Å3": {"Cr": 11.6, "I": 42.2}}, "structure": {"cell": {"a": 6.915, "b": 11.972, "c": 7.027, "beta": 108.31}, "sites": [["Cr", "4g", 0, 0.1666, 0], ["I", "4i", 0.2229, 0, 0.2378], ["I", "8j", 0.2498, 0.1756, 0.7657]], "relaxed_in": "r²SCAN+U+rVV10 (U = 1 eV on Cr)", "starting_structure": "a calculated one from the Open Quantum Materials Database"}, "ground_state": {"method": "r²SCAN+U+rVV10", "program": "our DFT code", "energy_above_hull_meV_per_atom": 0, "magnetic_order": "ferromagnetic", "kind_of_order_is_decided_in_this_method": false}, "notes_on_the_results": {"notes": ["The remaining notes are on the crystal's structure and ground state.", "The magnetic order is undecided, since the lowest states are too close to rank with confidence.", "The gap depends on the order: in r²SCAN+U+rVV10 and on the same k-points, another state, with opposed spins and no net moment, has a gap that is 0.21 eV wider."]}, "run_times": {"this_property": ["Our DFT code, r²SCAN+U+rVV10 single point with Bader charges (8 atoms, 192 k-points, spin-polarised): 47 s on 16 vCPUs (AMD EPYC)."]}}